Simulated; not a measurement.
{"material": "amorphous SiO₂/largely crystalline HfO₂ with an oxide layer of Tl", "family": "dipole layers between amorphous silica and largely crystalline hafnia", "design": {"dopant": "Tl", "codopant": null, "share": 50}, "added_cations_1e14_per_cm2": {"Tl": 7.26}, "method": "Learned potentials made this structure. NEP89 quenched the two films, and PET-MAD relaxed them, and then, with every mass set to 25 u, melted the middle of the stack at 5000 K, held it at 3200 K for 4.5 ps, cooled it to 1400 K in 9 ps and then to 100 K, and relaxed it. r²SCAN at 500 eV (PAW, Γ point, dipole correction) then relaxed it for up to 12 steps, towards 0.12 eV/Å. Atoms tagged 0 stayed where the potentials put them, and those tagged 2 moved as one body. The undoped stacks' and crystalline oxides' values were calculated beforehand in the DFT code, with the same PAW files. A threshold shift is the vacuum step of a blank, which is the same stack with a layer of HfO₂, less this stack's.", "check_against_measurements": "This method missed its check: for six elements, differences between mean shifts were 0.32 V off, where 0.25 was allowed and predicting no change gives 0.44. That supports a large change's direction, and not its size. The other quantities are unchecked. No measured shift was compared for Tl.", "limits": "There is no silicon channel, gate metal or fixed charge, and the layer was put at the interface by hand. The potentials have no explicit long-range electrostatics. PET-MAD's energies favour large dipoles more than r²SCAN's do, so it probably exaggerates differences between layers. The slab's free faces can set its gap. The melt's height is fixed by an assumed volume for each oxide, which the added thickness mostly repeats.", "note": "This is one small glass. Its step scatters from glass to glass by 0.6 to 1.2 V, depending on the layer, so only the mean of many is a prediction. A state's shares are as the DFT code divides it among the atoms, and another division would give other shares.", "zero_of_the_shifts": "The blank only adds HfO₂ to HfO₂, which should shift nothing, yet its vacuum step lies 0.26 ± 0.05 V from that of the stack with no layer, for an unknown cause. So the zero of these shifts is unsure by about that much, and those from the blank were mostly more negative than the measured ones.", "threshold_shift_of_all_cells_V": {"mean": -1.111, "standard_error": 0.082, "cells": 122, "mean_from_the_stack_with_no_layer": -0.859}, "r2SCAN": {"vacuum_step_hafnia_less_silica_eV": -0.424, "slab_gap_eV": 3.216, "highest_filled_state_shares": {"O": 0.6, "Si": 0.0, "Hf": 0.04, "Tl": 0.35}, "lowest_empty_state_shares": {"O": 0.29, "Si": 0.01, "Hf": 0.05, "Tl": 0.65}, "threshold_shift_V": -0.964, "largest_force_left_eV_per_angstrom": 0.095, "dopants": {"Tl": {"effective_coordination_number": 2.69, "oxygen_bond_angstrom": 2.555, "share_of_its_oxygens_on_Si": 0.31, "share_of_its_oxygens_on_Hf": 0.69}}, "Si_O_Si_bridges": 47, "oxygens_on_one_Si": 2, "O_O_bonds": 0}, "structure_from_the_learned_potentials": {"cell_angstrom": [10.5, 10.5, 29.0], "elements": "O O O Si O O Si Si O O O O O O Si O O Si Si O O O Si O O Si Si Si Si O O O Si Si O O O O O O O O O Si O Si O O O O O O Si Si Si O Si O Si O Si O O Si O Si Si O O O O O O O Hf O O O Hf O O O Hf O O O O Hf Hf Hf O Hf Hf Hf O Hf Hf O Hf O Hf Hf O O O Hf Hf O O O O O Hf O O O Hf O O O Hf Hf O Hf O Hf Hf O O O O O O O O O Hf O O O O O O O Tl O O Tl O O Tl Tl Tl Tl Tl Tl", "tags": "001010111011001110000110000011110101011110001100110011000111111100001100212122211211121222112121112111212212211112122212222121111112221122221212111111111111", "positions_angstrom": [[1.993, 1.491, 8.772], [4.124, 2.274, 7.375], [10.036, 9.086, 12.199], [9.264, 4.665, 5.85], [8.637, 8.766, 9.794], [5.684, 2.677, 5.343], [4.804, 10.014, 9.414], [3.736, 4.083, 11.045], [8.246, 0.765, 10.286], [8.797, 4.752, 7.405], [7.53, 8.271, 12.102], [0.931, 5.756, 9.613], [2.145, 7.383, 7.835], [10.11, 0.345, 8.527], [6.451, 5.361, 10.449], [8.726, 8.586, 14.488], [3.47, 3.671, 9.528], [0.971, 0.713, 7.764], [4.201, 2.12, 5.769], [4.209, 0.537, 5.407], [8.827, 8.846, 5.86], [3.966, 2.731, 11.888], [8.717, 10.249, 9.108], [0.707, 1.694, 6.481], [6.186, 9.282, 5.839], [2.077, 8.446, 6.602], [9.853, 7.606, 6.17], [4.667, 9.713, 6.227], [4.803, 1.398, 11.536], [4.42, 7.992, 12.608], [7.654, 4.889, 11.449], [6.587, 4.555, 9.047], [0.854, 7.152, 8.799], [8.891, 3.868, 11.186], [7.365, 2.613, 7.474], [5.017, 5.064, 11.123], [4.688, 10.034, 7.816], [3.683, 9.153, 10.205], [0.869, 6.831, 12.08], [0.834, 8.314, 9.95], [4.219, 0.136, 12.354], [10.065, 7.369, 7.796], [2.804, 2.816, 5.196], [7.881, 3.848, 8.392], [4.711, 1.06, 9.944], [7.873, 1.246, 11.781], [1.689, 9.894, 7.207], [1.978, 3.761, 7.473], [10.302, 4.507, 11.618], [6.664, 6.898, 10.063], [3.549, 8.567, 5.927], [7.71, 10.076, 7.863], [3.664, 9.141, 11.862], [1.018, 5.473, 11.209], [2.926, 2.761, 8.342], [8.186, 3.61, 5.177], [1.425, 3.113, 6.087], [6.184, 9.44, 10.042], [8.622, 9.097, 12.989], [8.166, 0.171, 12.943], [7.24, 8.32, 10.511], [8.759, 2.56, 12.119], [6.339, 1.706, 11.907], [0.822, 8.393, 11.567], [9.304, 6.249, 5.434], [7.235, 2.443, 5.852], [7.643, 9.903, 6.253], [7.726, 0.898, 5.561], [8.864, 3.442, 9.624], [2.416, 4.798, 11.655], [0.268, 4.088, 5.517], [0.856, 7.983, 5.618], [8.389, 4.825, 23.77], [6.685, 6.916, 18.802], [1.845, 3.072, 23.394], [1.932, 1.455, 19.365], [8.387, 1.326, 23.766], [0.374, 10.074, 22.009], [9.76, 8.323, 22.296], [4.331, 1.224, 20.193], [1.604, 9.658, 17.96], [0.372, 3.075, 22.007], [5.324, 8.36, 18.209], [1.794, 4.796, 19.679], [9.628, 4.839, 20.253], [3.096, 10.08, 21.811], [4.186, 8.334, 20.115], [1.846, 10.073, 23.396], [1.846, 6.572, 23.39], [7.096, 6.573, 23.398], [4.173, 10.084, 18.121], [2.962, 3.125, 19.63], [4.512, 8.325, 22.293], [2.77, 10.08, 19.62], [3.14, 8.325, 23.763], [8.438, 10.246, 19.605], [8.418, 6.355, 19.657], [9.4, 9.74, 17.966], [7.093, 3.072, 23.395], [1.608, 6.768, 17.954], [8.756, 3.07, 19.611], [0.757, 4.891, 17.738], [0.697, 1.324, 23.823], [5.415, 4.712, 16.533], [3.14, 4.822, 23.761], [9.76, 1.323, 22.295], [4.152, 3.186, 16.42], [5.949, 8.327, 23.823], [5.622, 3.072, 22.005], [6.581, 9.779, 19.026], [9.628, 1.294, 20.204], [9.307, 8.294, 20.108], [5.532, 1.109, 18.56], [3.098, 6.575, 21.807], [4.32, 4.982, 20.163], [5.624, 6.575, 22.008], [4.507, 1.322, 22.295], [0.699, 4.826, 23.82], [7.336, 4.518, 19.214], [8.348, 10.074, 21.812], [7.095, 10.073, 23.395], [9.758, 4.824, 22.295], [8.39, 8.323, 23.768], [5.545, 5.113, 18.508], [0.699, 8.321, 23.821], [2.844, 6.625, 19.69], [0.304, 8.266, 18.523], [1.591, 8.297, 20.084], [0.422, 4.956, 15.792], [5.909, 8.42, 16.321], [9.876, 3.399, 18.007], [8.346, 6.573, 21.812], [0.374, 6.573, 22.001], [5.948, 4.823, 23.82], [7.458, 1.628, 18.919], [9.612, 6.506, 18.073], [4.511, 4.823, 22.291], [5.946, 1.323, 23.821], [3.093, 3.069, 21.808], [3.139, 1.325, 23.771], [5.244, 1.51, 16.599], [8.344, 3.077, 21.811], [4.766, 3.098, 18.545], [5.626, 10.074, 22.002], [0.631, 7.246, 15.065], [2.058, 9.194, 12.197], [4.194, 6.637, 18.132], [7.684, 10.399, 15.945], [2.449, 3.612, 17.506], [3.333, 2.566, 14.795], [8.807, 3.633, 15.653], [3.716, 0.04, 15.201], [7.438, 6.752, 15.578], [1.24, 2.962, 13.999], [0.693, 1.136, 17.092], [4.088, 7.034, 14.714]]}, "structure_after_r2SCAN": {"cell_angstrom": [10.5, 10.5, 29.0], "elements": "O O O Si O O Si Si O O O O O O Si O O Si Si O O O Si O O Si Si Si Si O O O Si Si O O O O O O O O O Si O Si O O O O O O Si Si Si O Si O Si O Si O O Si O Si Si O O O O O O O Hf O O O Hf O O O Hf O O O O Hf Hf Hf O Hf Hf Hf O Hf Hf O Hf O Hf Hf O O O Hf Hf O O O O O Hf O O O Hf O O O Hf Hf O Hf O Hf Hf O O O O O O O O O Hf O O O O O O O Tl O O Tl O O Tl Tl Tl Tl Tl Tl", "tags": "001010111011001110000110000011110101011110001100110011000111111100001100212122211211121222112121112111212212211112122212222121111112221122221212111111111111", "positions_angstrom": [[1.993, 1.491, 8.772], [4.124, 2.274, 7.375], [10.033, 9.054, 12.217], [9.264, 4.665, 5.85], [8.638, 8.748, 9.778], [5.684, 2.677, 5.343], [4.807, 10.014, 9.417], [3.746, 4.067, 11.049], [8.254, 0.74, 10.302], [8.797, 4.752, 7.405], [7.53, 8.265, 12.094], [0.922, 5.749, 9.6], [2.145, 7.383, 7.835], [10.11, 0.345, 8.527], [6.455, 5.358, 10.446], [8.704, 8.516, 14.497], [3.483, 3.654, 9.529], [0.971, 0.713, 7.764], [4.201, 2.12, 5.769], [4.209, 0.537, 5.407], [8.827, 8.846, 5.86], [3.983, 2.722, 11.898], [8.719, 10.24, 9.114], [0.707, 1.694, 6.481], [6.186, 9.282, 5.839], [2.077, 8.446, 6.602], [9.853, 7.606, 6.17], [4.667, 9.713, 6.227], [4.803, 1.376, 11.548], [4.428, 7.962, 12.567], [7.662, 4.875, 11.435], [6.591, 4.56, 9.037], [0.854, 7.152, 8.799], [8.891, 3.841, 11.18], [7.365, 2.613, 7.474], [5.022, 5.053, 11.115], [4.688, 10.034, 7.816], [3.683, 9.15, 10.192], [0.852, 6.797, 12.071], [0.826, 8.302, 9.955], [4.209, 0.114, 12.349], [10.065, 7.369, 7.796], [2.804, 2.816, 5.196], [7.881, 3.848, 8.392], [4.715, 1.056, 9.949], [7.879, 1.212, 11.802], [1.689, 9.894, 7.207], [1.978, 3.761, 7.473], [10.308, 4.472, 11.595], [6.664, 6.893, 10.055], [3.549, 8.567, 5.927], [7.71, 10.076, 7.863], [3.663, 9.123, 11.852], [1.017, 5.448, 11.196], [2.926, 2.761, 8.342], [8.186, 3.61, 5.177], [1.425, 3.113, 6.087], [6.188, 9.437, 10.036], [8.622, 9.059, 13.013], [8.184, 0.142, 12.962], [7.241, 8.316, 10.51], [8.75, 2.542, 12.116], [6.341, 1.666, 11.917], [0.813, 8.362, 11.577], [9.304, 6.249, 5.434], [7.235, 2.443, 5.852], [7.643, 9.903, 6.253], [7.726, 0.898, 5.561], [8.86, 3.424, 9.614], [2.421, 4.787, 11.633], [0.268, 4.088, 5.517], [0.856, 7.983, 5.618], [8.226, 4.701, 23.803], [6.535, 6.775, 18.774], [1.682, 2.948, 23.427], [1.763, 1.317, 19.423], [8.224, 1.202, 23.799], [0.21, 9.949, 22.042], [9.597, 8.198, 22.329], [4.175, 1.094, 20.221], [1.441, 9.516, 18.009], [0.208, 2.95, 22.04], [5.17, 8.232, 18.235], [1.639, 4.662, 19.718], [9.462, 4.715, 20.271], [2.933, 9.956, 21.844], [4.034, 8.207, 20.14], [1.682, 9.949, 23.43], [1.683, 6.448, 23.423], [6.933, 6.448, 23.431], [4.003, 9.946, 18.139], [2.806, 2.98, 19.668], [4.348, 8.201, 22.326], [2.612, 9.946, 19.66], [2.977, 8.201, 23.796], [8.262, 10.125, 19.647], [8.238, 6.225, 19.7], [9.225, 9.608, 18.01], [6.929, 2.948, 23.428], [1.43, 6.631, 18.001], [8.56, 2.944, 19.654], [0.578, 4.746, 17.813], [0.534, 1.2, 23.856], [5.249, 4.578, 16.556], [2.977, 4.698, 23.794], [9.596, 1.199, 22.328], [3.982, 3.056, 16.456], [5.785, 8.203, 23.856], [5.458, 2.948, 22.038], [6.41, 9.651, 19.066], [9.449, 1.176, 20.233], [9.14, 8.167, 20.147], [5.364, 0.972, 18.586], [2.935, 6.45, 21.84], [4.162, 4.857, 20.19], [5.461, 6.451, 22.041], [4.344, 1.198, 22.328], [0.536, 4.702, 23.853], [7.141, 4.399, 19.301], [8.184, 9.949, 21.845], [6.932, 9.949, 23.428], [9.594, 4.699, 22.328], [8.227, 8.199, 23.801], [5.373, 4.987, 18.532], [0.536, 8.196, 23.854], [2.684, 6.495, 19.727], [0.137, 8.137, 18.586], [1.428, 8.165, 20.14], [0.293, 4.81, 15.851], [5.793, 8.332, 16.342], [9.656, 3.28, 18.026], [8.183, 6.449, 21.845], [0.211, 6.448, 22.034], [5.784, 4.699, 23.853], [7.285, 1.493, 18.947], [9.426, 6.383, 18.109], [4.348, 4.699, 22.324], [5.782, 1.198, 23.854], [2.93, 2.945, 21.841], [2.975, 1.201, 23.804], [5.071, 1.373, 16.622], [8.18, 2.953, 21.844], [4.596, 2.964, 18.576], [5.463, 9.95, 22.035], [0.676, 7.053, 15.124], [2.061, 9.159, 12.179], [4.023, 6.521, 18.154], [7.559, 10.288, 15.959], [2.27, 3.463, 17.555], [3.152, 2.485, 14.824], [8.61, 3.5, 15.737], [3.591, -0.11, 15.277], [7.477, 6.714, 15.776], [1.039, 2.784, 14.071], [0.511, 0.994, 17.12], [4.167, 6.888, 14.639]]}, "run_times": ["melt and quench of 2 cells with the learned potential PET-MAD, 64 runs (156 atoms): 1,839 to 5,260 s each on 4 vCPUs (AMD EPYC, Intel Xeon).", "r²SCAN relaxation, 122 runs (156 atoms): 89 to 1,435 s each on 16 vCPUs (AMD EPYC, Intel Xeon).", "HSE06 single point, 4 runs (156 atoms): 441 to 870 s each on 16 vCPUs (AMD EPYC, Intel Xeon)."]}